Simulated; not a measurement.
{"formula": "Rh3Sb2Te2", "space_group": "P2_1/c", "property": "Mössbauer parameters", "of": {"nucleus": "121Sb"}, "method": {"name": "r²SCAN", "program": "dft", "known_error": "In our tests its isomer shifts missed 16 measured ones by 0.5 mm/s on average, and its quadrupole couplings missed 83 measured ones of various elements, three of them Sb's, by 10% in the median."}, "notes": ["The parameters are for atoms at rest. Velocities are for the γ ray of 37.13 keV. The coupling is eQVzz, for the ground level's tabulated quadrupole moment Q of −543 mb (Stone, IAEA, INDC(NDS)-0833, 2021).", "The isomer shift is against InSb, from the density at the nucleus by a straight line that is fitted to the measured shifts of 16 sites. In our tests that line put InSb itself at +0.47 mm/s, and not at zero. How well it ranks similar crystals hasn't been tested.", "Spin–orbit coupling is left out, which can move the gradients at and beside Sb and Te. In our tests it moved some heavy elements' by next to nothing, and Bi's in Bi₂Se₃ by over half."], "structure": {"cell": {"a": 6.902, "b": 6.763, "c": 6.87, "beta": 108.72}, "sites": [["Rh", "2a", 0, 0, 0], ["Rh", "4e", 0.2701, 0.0248, 0.7417], ["Sb", "4e", 0.3798, 0.1508, 0.1214], ["Te", "4e", 0.1303, 0.6632, 0.8746]], "relaxed_in": "r²SCAN", "starting_structure": "a calculated one from the Alexandria database"}, "values": {"sites": {"Sb": {"isomer_shift_mm_per_s": -0.12, "quadrupole_coupling_mm_per_s": -11.74, "Vzz_1e21_V_per_m2": 26.8, "asymmetry": 0.22, "Vzz_axis": "at 84° to its shortest bond (to Rh)"}}}, "ground_state": {"method": "r²SCAN", "program": "dft", "energy_above_hull_meV_per_atom": 79, "magnetic_order": "none"}, "notes_on_the_results": {"notes": ["By Löwdin's projections, Sb's valence shell holds 1.66 s and 3.14 p electrons, of which the p orbital along the axis of Vzz holds 0.94 electrons, and the two across it 1.10 each on average. These counts move charge from anions to cations, so they compare only between sites with like neighbours, and to about 0.03 electron. In our tests an imbalance of under 0.2 electron followed the gradient poorly. In a few test crystals an s electron was worth about −19 mm/s of shift, and a p electron +1."]}, "run_times": {"this_property": ["r²SCAN single point with electric field gradients, 2 runs (14 atoms): 30 s (280 k-points) and 83 s (630 k-points) on 16 vCPUs (Intel Xeon).", "r²SCAN single point (14 atoms, 280 k-points): 40 s on 16 vCPUs (Intel Xeon).", "Together these used 41 vCPU-minutes."]}}